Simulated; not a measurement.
{"formula": "C6H6BBrO2", "space_group": "P-1", "property": "band gap under pressure", "method": {"name": "r²SCAN+rVV10, from cells of slightly less and more volume with the shape and atoms relaxed, at 0 K", "program": "dft", "known_error": "In our tests of r²SCAN on nine mostly stiff crystals without moments, the gap's dE/d ln V was on average 1.0 eV from the measured one and its dE/dP 7 meV per GPa, though a soft crystal's error per GPa can be many times that."}, "notes": ["Its molecules, chains or layers are only weakly bound to one another, so the modulus, and any slope per GPa, is rough.", "The remaining notes are on the crystal's structure and ground state.", "In a crystal of molecules, the gap in r²SCAN+rVV10 was typically 35 to 45% narrower than by G₀W₀ in our tests."], "values": {"gap_slope_with_pressure_meV_per_GPa": -196, "gap_slope_with_log_volume_eV": 2.16, "least_direct_gap_slope_with_log_volume_eV": 2.29, "hydrostatic_bulk_modulus_GPa": 11.0}, "structure": {"cell": {"a": 4.863, "b": 6.94, "c": 10.387, "alpha": 96.93, "beta": 90.74, "gamma": 96.29}, "sites": [["C", "2i", 0.0171, 0.3959, 0.3017], ["C", "2i", 0.0375, 0.7355, 0.1758], ["C", "2i", 0.1582, 0.4228, 0.864], ["C", "2i", 0.1628, 0.5888, 0.8016], ["C", "2i", 0.2159, 0.5572, 0.3362], ["C", "2i", 0.2283, 0.724, 0.2744], ["H", "2i", 0.041, 0.8658, 0.1275], ["H", "2i", 0.2355, 0.0835, 0.4957], ["H", "2i", 0.3021, 0.4166, 0.9433], ["H", "2i", 0.3648, 0.5496, 0.4137], ["H", "2i", 0.3947, 0.8499, 0.6083], ["H", "2i", 0.3876, 0.844, 0.3023], ["B", "2i", 0.0158, 0.2206, 0.3834], ["O", "2i", 0.2168, 0.896, 0.59], ["O", "2i", 0.2604, 0.1855, 0.4371], ["Br", "2i", 0.4172, 0.8084, 0.8725]], "relaxed_in": "r²SCAN+rVV10", "starting_structure": "a measured one from the Crystallography Open Database"}, "ground_state": {"method": "r²SCAN+rVV10", "program": "dft", "energy_above_hull_meV_per_atom": 187, "band_gap_eV": 3.84, "magnetic_order": "none"}, "notes_on_the_results": {"notes": ["With 2% less and more volume (steps of 0.02 in ln V), and the shape and atoms relaxed, the pressure changes by +0.24 and −0.20 GPa, which is a bulk modulus of 11.0 GPa. Each 1% of volume changes a by 0.18%, b by 0.30% and c by 0.49%, and the angles too.", "The r²SCAN+rVV10 gap changes by −44 meV when squeezed and by +43 meV when stretched, so dE/d ln V is 2.16 eV and dE/dP is −196.4 meV per GPa.", "The least direct gap changes by −47 meV when squeezed and by +45 meV when stretched, so its dE/d ln V is 2.29 eV and its dE/dP is −208.9 meV per GPa.", "The remaining notes are on the crystal's structure and ground state.", "Its volume ends 7% smaller than in the measured structure from which it began. The calculation leaves out thermal and zero-point expansion."]}, "run_times": {"this_property": ["r²SCAN+rVV10 relaxation in a fixed cell, 11 runs (32 atoms, 120 k-points): from 16 s (3 steps) to 67 s (7 steps) on 16 vCPUs (Intel Xeon), summing to 7.4 min.", "r²SCAN+rVV10 single point with band energies, 3 runs (32 atoms, 30 k-points, bands at 64 k-points): 11 to 26 s each on 16 vCPUs (Intel Xeon), summing to 49 s.", "Together these used 2.2 vCPU-hours."]}}